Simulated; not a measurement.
{"formula": "YAgO2", "space_group": "R-3m", "property": "effective masses", "method": {"name": "r²SCAN without spin–orbit coupling or phonons, as the bare bands' conductivity masses, averaged over each edge's carriers at 300 K", "program": "The DFT code and BoltzTraP2 26.3.1", "known_error": "In our tests against HSE06 with spin–orbit coupling, r²SCAN's mean masses were 8% off for the electrons of 12 semiconductors and 13% off for the holes of nine, which were mostly too light."}, "notes": ["A carrier's mass is the harmonic mean over directions.", "The distance to the next band is the least at one k-point, among the states within 0.1 eV of the edge.", "Coordinates of k are in the reciprocal axes of the conventional cell.", "The remaining notes are on the crystal's structure and ground state.", "r²SCAN puts Cu's and Ag's filled d levels too high, so such a compound's gap is typically 0.8 to 1.5 eV too narrow, and can close."], "caution": "Some of these results are doubtful; see the notes after them.", "values": {"electron_mass_mₑ": 0.65, "electron_masses_by_direction_mₑ": {"in the ab plane": 0.98, "along c": 0.39}, "electron_density_of_states_mass_mₑ": 0.7, "effective_density_of_conduction_states_at_300_K_per_cm3": 1.5e+19, "conduction_bottom_at": "Γ", "distance_to_the_next_conduction_band_eV": 3.14, "hole_mass_mₑ": 1.6, "hole_masses_by_direction_mₑ": {"in the ab plane": 1.3, "along c": 2.5}, "hole_density_of_states_mass_mₑ": 9.0, "effective_density_of_valence_states_at_300_K_per_cm3": 6.7e+20, "valence_top_at": "zone-boundary point k = (0.5, 0, 0.5)", "distance_to_the_next_valence_band_eV": 0.53}, "structure": {"cell": {"a": 3.504, "c": 18.614}, "sites": [["Ag", "3a", 0, 0, 0], ["Y", "3b", 0, 0, 0.5], ["O", "6c", 0, 0, 0.1106]], "relaxed_in": "r²SCAN", "starting_structure": "a calculated one from the Open Quantum Materials Database"}, "ground_state": {"method": "r²SCAN", "program": "dft", "energy_above_hull_meV_per_atom": 0, "magnetic_order": "none"}, "notes_on_the_results": {"notes": ["HSE06 puts the valence top near k = (0.43, 0.14, 0.5), so the holes' masses may differ from these."]}, "run_times": {"this_property": ["r²SCAN single point with band energies, 6 runs (4 atoms, 196 k-points): from 5 s (bands at 1 k-point) to 8 s (bands at 291 k-points) on 4 vCPUs (AMD EPYC), summing to 38 s.", "BoltzTraP2, band interpolation and Boltzmann transport (4 atoms, 3 bands, 605 irreducible k-points): 16 s on 4 vCPUs (AMD EPYC).", "Together these used 3.6 vCPU-minutes."]}}